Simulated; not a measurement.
{"formula": "K2AcBiS4", "space_group": "P2/m", "property": "Bader charges", "method": {"name": "r²SCAN+rVV10, with Bader's analysis of the density", "program": "our DFT code", "known_error": "In our tests on over 100 crystals, our DFT code's and VASP's mean charges of an element differed by 0.01 e in the median, and by about 0.3 e at most, in perchlorates, where our DFT code's match a calculation with all the electrons."}, "notes": ["Sites are numbered by element in the order of the structure's list, and are given only where an element's atoms differ by 0.05 e or more.", "A Bader charge is not an oxidation state: in a salt it's usually smaller, and in an alloy it also counts how the atoms share the space.", "Our own script averages the atoms' charges, and gives any maximum of the density on a bond between two like atoms of a non-metal or metalloid to those atoms.", "The values leave out spin–orbit coupling.", "The remaining notes are on the crystal's structure and ground state.", "Without spin–orbit coupling, the gap in r²SCAN+rVV10 of a compound of Pb, Bi or Po can be far wider than the real one, as it is in PbTe and Bi₂Te₃.", "With spin–orbit coupling a gap in r²SCAN+rVV10 is usually too narrow, so it needn't be nearer the real one than the gap without."], "structure": {"cell": {"a": 7.362, "b": 4.267, "c": 7.721, "beta": 108.59}, "sites": [["K", "1a", 0, 0, 0], ["K", "1e", 0.5, 0.5, 0], ["Bi", "1f", 0, 0.5, 0.5], ["Ac", "1g", 0.5, 0, 0.5], ["S", "2m", 0.2282, 0, 0.7145], ["S", "2n", 0.2496, 0.5, 0.2815]], "relaxed_in": "r²SCAN+rVV10", "starting_structure": "a calculated one from the Alexandria database"}, "values": {"mean_charges_e": {"K": 0.81, "Bi": 1.37, "Ac": 2.05, "S": -1.26}, "charges_of_unlike_sites_e": {"S1": -1.21, "S2": -1.31}, "mean_basin_volumes_Å3": {"K": 21.4, "Bi": 23.0, "Ac": 24.6, "S": 34.9}}, "ground_state": {"method": "r²SCAN+rVV10", "program": "our DFT code", "energy_above_hull_meV_per_atom": 8, "magnetic_order": "none"}, "run_times": {"this_property": ["Our DFT code, r²SCAN+rVV10 single point with Bader charges (8 atoms, 168 k-points): 22 s on 4 vCPUs (AMD EPYC)."]}}